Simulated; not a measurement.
{"formula": "RbZn2(HPO4)(PO4)", "space_group": "P-1", "property": "point defect", "of": {"defect": "In on Zn's site", "site": ["Zn", "2i", 0.3094, 0.3887, 0.8883]}, "method": {"name": "HSE06 supercell at one k-point, with the atoms held where r²SCAN left them after a search in PBEsol, and corrected for its size", "program": "VASP 6.6.1, with our DFT code for the band gap and the permittivities, and pydefect 0.10.1 for the correction"}, "notes": ["Only the nearest neighbours are listed, so longer bonds may be left out.", "The remaining notes are on the crystal's structure and ground state.", "The gap in r²SCAN is typically 20 to 30% too narrow, by our tests."], "caution": "Some of these results are doubtful; see the notes after them.", "values": {"host_band_gap_eV": 5.96, "stable_charges": [1, -1], "transition_levels": [{"charges": "+1/-1", "above_valence_band_eV": 4.15, "below_conduction_band_eV": 1.81}]}, "structure": {"cell": {"a": 5.237, "b": 8.87, "c": 9.76, "alpha": 75.36, "beta": 77.3, "gamma": 73.74}, "sites": [["Rb", "2i", 0.2079, 0.2064, 0.3213], ["Zn", "2i", 0.1144, 0.1166, 0.7734], ["Zn", "2i", 0.3094, 0.3887, 0.8883], ["H", "2i", 0.44, 0.5797, 0.5963], ["P", "2i", 0.17, 0.7443, 0.9506], ["P", "2i", 0.3876, 0.7471, 0.3862], ["O", "2i", 0.0282, 0.2686, 0.9021], ["O", "2i", 0.0706, 0.9046, 0.8528], ["O", "2i", 0.0849, 0.7971, 0.3863], ["O", "2i", 0.1475, 0.6116, 0.8823], ["O", "2i", 0.4285, 0.6951, 0.5493], ["O", "2i", 0.4557, 0.7265, 0.9757], ["O", "2i", 0.4732, 0.3983, 0.6844], ["O", "2i", 0.4834, 0.1119, 0.6801]], "relaxed_in": "r²SCAN", "starting_structure": "a measured one from the Crystallography Open Database"}, "ground_state": {"method": "r²SCAN", "program": "our DFT code", "energy_above_hull_meV_per_atom": 0, "magnetic_order": "none"}, "notes_on_the_results": {"notes": ["Charges from +1 to −1 were calculated, in a supercell of 84 atoms whose images lie 11.4 Å apart. There, at one mean-value k-point, away from Γ, VASP relaxed 13 defect structures with PBEsol, and then, with r²SCAN, the best at each charge that the defect held. A relaxation stops, often at its first step in the second functional, once it is predicted to gain under 4 meV more in the first or 8 meV in the second, and that gain is counted. One that runs out of steps may have up to 50 meV left. The size correction (after Kumagai and Oba) uses a static permittivity of 5.0 to 5.9 by axis. Of two sites it is on the one that is lowest at a charge of +1, by 0.24 eV in PBEsol. Its other charges were started only there, and on another site its levels may differ.", "VASP then ran HSE06 on three of the defect's structures and on the perfect cell, with the atoms held. Those are the states that were stable in r²SCAN or might become so, and the hybrid hasn't tested any other charge. The valence-band top is the perfect cell's highest level, moved by r²SCAN's step from its k-point to the true top, and the gap of 6.0 eV is HSE06's by our DFT code.", "As the Fermi level rises through the gap, the defect's charge goes from +1 to −1. (+1/−1) lies 4.15 eV above the valence-band top and 1.81 eV below the conduction-band bottom. It takes more than one electron at once (negative U), and there the charge 0 lies 0.20 eV higher.", "Counting from the valence-band top, the study from r²SCAN's energies, in the same gap, has (+1/−1) at 4.02 eV.", "At a charge of +1, it has 5 O at 2.02 to 2.34 Å, where Zn had 4 O at 1.91 to 2.01 Å. At a charge of −1, it has 4 O at 2.23 to 2.51 Å, where Zn had 4 O at 1.91 to 2.01 Å (of which 1 O is now 3.09 Å away), and lies 0.5 Å off the site, and one O atom has moved 1.4 Å away from the defect's site.", "HSE06 often makes so wide a gap too narrow, by a few tenths of an eV or, in the widest, by over 2 eV, so levels may lie further from one edge or both than is given, and one just inside the true gap may be missed."], "on_the_method": {"known_error": "Twenty donors' levels were 0.13 eV from measured ones on average, but the eight deeper than 0.1 eV were 0.3 off and the worst 1.2."}}, "run_times": {"this_property": ["Our DFT code, r²SCAN single point (28 atoms, 24 k-points): 17 s on 4 vCPUs (AMD EPYC).", "Our DFT code, HSE06 single point with band energies (28 atoms, 18 k-points, bands at 1 k-point): 3.2 min on 16 vCPUs (AMD EPYC).", "Our DFT code, r²SCAN single point with band energies (28 atoms, 56 k-points, bands at 4 k-points): 9 s on 16 vCPUs (AMD EPYC).", "Our DFT code, r²SCAN DFPT Γ-point phonons, permittivity and Born charges with their ground state (28 atoms, 24 k-points, further k-points of its own for the field's response): 86 s on 16 vCPUs (AMD EPYC).", "pydefect, finite-size charge corrections, 14 runs: 2 to 3 s each on 4 vCPUs (AMD EPYC), summing to 36 s.", "Its runs, timed or not, include those on the perfect crystal, and the semilocal search for the defect's structures."]}}